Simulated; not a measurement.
{"film": "amorphous In–Ga–Zn oxide (In:Ga:Zn = 2:1:3)", "defect": "an oxygen vacancy", "method": "Plane-wave PAW DFT in VASP 6.6.1, with the potentials In_d, Ga_d_GW, Zn, O and H, at 450 eV, in a periodic amorphous cell of about 72 metal atoms, made self-consistent at the one k-point (¼, ¼, ¼). Each run begins with a rough one in PBEsol, which in a charged cell gives a BRMIX warning, as it starts from neutral atoms. Every run is a single point at a structure that r²SCAN relaxed in our DFT code, in a cell that a learned potential had quenched. A defect's structure is a minimum from a search about one site. It needn't be the lowest there, nor its charge the stable one. The cell has one defect for about 100 O, and a uniform background cancels any charge. Its O are matched to the perfect film's by the least movement, which also names any vacant site, and a distance from the defect is from the nearest of that site and its H. The O K edge is the absorption of X-rays by one O's 1s electron, in the dipole approximation, as the mean of three polarisations. The cell is made self-consistent, without spin, with a whole 1s electron or half of one taken from that O and from the cell, in the meta-GGA r²SCAN or LAK. With that density held, the empty levels are found at four special k-points. A line's energy is its level, plus the cost in total energy of the whole hole in the same functional, plus one constant for each method, which puts crystalline ZnO's highest peak at 537.6 eV, the median of seven published spectra, which span 1.1 eV. Lines are Gaussians, 1 eV wide at half height, and there are no vibrations or excitations of a second electron. Everything is for 528 to 548 eV. The edge is where the cross-section first reaches 0.25 Mb, the mean energy is weighted by it, and a peak is a maximum that stands out by 3% of the highest. An initial-state shift is the depth of r²SCAN's 1s level with no hole, less the mean in the perfect cell. For that, the levels of the half of the atoms that lie furthest from the defect are aligned with the perfect cell's. The O is the hydroxyl's, or at a vacancy the one within 4 Å whose level the vacancy changes most, up or down. It's compared with the O at the same site of the perfect film. A film's spectrum would be the mean over all its O. The initial-state shifts aren't corrected for the charged defect's periodic images or background. In, Ga and Zn count as bonded to O within 2.65, 2.35 and 2.5 Å, and to H within 2.45, 2.2 and 2.25, and H to O within 1.3.", "film's_making": "The film is modelled by 7 cubic, periodic and stoichiometric cells of 162 atoms, with no surface and no hydrogen of their own. A learned potential cooled each from a melt, at 10 K/ps from 1,900 to 700 K, at no pressure. 3 more of this film's cells were dropped for beginning to crystallise. r²SCAN relaxed the cells to zero pressure, though a cube keeps a shear stress of about 1 GPa, and aged them: it put a vacancy (neutral, and +2) or a proton at each O, or a hydride beside each metal atom, relaxed, undid that and relaxed again, and kept any form that was over 0.04 eV lower with no O–O or metal–metal bond. A wider search can still find lower ones. A sputtered or ALD film isn't made so, and its structure may differ.", "known_errors": "At three sites in r²SCAN with a whole hole, a 3×3×3 mesh in place of the four k-points changed the cross-section by 1% on average, and moved the edge and peaks by at most 0.1 eV, though a faint peak can come or go. No larger cell was tried, and no second code has repeated a spectrum.", "lab_check": "Six measured peaks of crystalline β-Ga₂O₃, In₂O₃ and Mg(OH)₂ were compared with our nearest ones. On the scale that we had fixed beforehand, from the highest peaks of ZnO and MgO, r²SCAN's with a whole hole were 1.0 eV off on average, or 30% of the peaks' spacing, which misses our bar of 15%. That matched different peaks of MgO, so after seeing the spectra we set the scale here on ZnO alone. On it the miss is 0.5 eV (15%) with a whole hole in either functional, which is no fresh test. Half a hole does as well on the oxides, but gives no separate first peak in the hydroxide. The heights weren't checked, and we found no measured spectrum of a film like these or of a defect.", "series": "O K edges: oxygen vacancies in amorphous In–Ga–Zn oxide (In:Ga:Zn = 2:1:3)", "cell": {"name": "cell 5, site 88", "atoms_with_no_defect": "In24 Ga12 Zn36 O90", "side_Å": 12.71, "film's_density_g/cm³": 6.06}, "charge": "+2", "metals_about_the_vacant_site_in_the_perfect_film": "Ga2Zn", "atoms_within_4_Å_of_the_defect_or_described_below,_by_their_numbers_in_this_cell,_xyz_in_Å": "the vacant site: 0.00 0.00 0.00; Ga 33: -1.05 0.82 -0.38; O 157: -1.25 -0.20 1.19; O 129: -0.32 -0.06 -1.82; O 79: 0.12 2.14 0.22; Zn 67: 0.41 0.80 2.00; Ga 27: 0.02 -1.89 -1.60; Zn 69: 1.98 1.87 -0.26; O 140: -0.32 -2.78 0.00; Zn 36: -1.98 -1.91 0.65; O 102: 2.40 0.92 1.42; O 154: 1.89 -1.88 -1.59; O 84: -2.61 1.55 -0.93; Zn 52: 0.88 -2.88 1.60; O 146: 2.41 1.44 -2.14; Ga 29: 2.35 -0.42 -2.64; O 118: 0.52 -0.47 3.54; Zn 56: 3.17 -0.78 1.62; Zn 62: -1.22 -1.29 3.37; O 107: -0.46 2.08 3.18; O 108: -3.27 -1.84 -0.86", "about_this_form": ["The film doesn't go back once this defect is undone, so its changes include a lasting rearrangement."], "O": "atom 102", "is": "the most changed O within 4 Å", "neighbours_(and_how_many_O_each_metal_has)": "Zn at 1.87 Å (3 O), Zn at 1.98 Å (4 O), Zn at 2.04 Å (4 O), Zn at 2.07 Å (5 O)", "from_the_defect_Å": 2.93, "in_the_perfect_film": "Zn at 1.81 Å (3 O), Zn at 1.85 Å (4 O), Zn at 1.94 Å (4 O)", "moved_from_there_Å": 0.38, "initial-state_shift_in_r²SCAN_eV": 0.83, "of_which_the_change_from_the_perfect_film_eV": 0.81, "absorption_in_the_perfect_film": {"cross-section_in_Mb_at_every_0.5_eV_from_528_eV": {"r²SCAN, whole hole": "0.00 0.00 0.00 0.00 0.00 0.02 0.06 0.15 0.28 0.53 0.80 0.90 0.81 0.76 0.83 0.89 0.89 0.87 0.84 0.68 0.57 0.51 0.46 0.46 0.44 0.37 0.32 0.28 0.27 0.29 0.33 0.34 0.36 0.45 0.55 0.61 0.61 0.61 0.61 0.58 0.51", "r²SCAN, half a hole": "0.00 0.00 0.00 0.00 0.01 0.04 0.09 0.17 0.32 0.56 0.75 0.78 0.70 0.72 0.84 1.01 1.11 1.14 1.06 0.91 0.76 0.64 0.60 0.60 0.54 0.45 0.37 0.33 0.33 0.36 0.36 0.36 0.41 0.51 0.61 0.65 0.66 0.69 0.70 0.65 0.57", "LAK, whole hole": "0.00 0.00 0.00 0.00 0.01 0.03 0.10 0.20 0.35 0.61 0.83 0.85 0.75 0.74 0.81 0.87 0.86 0.85 0.80 0.64 0.54 0.48 0.44 0.44 0.42 0.36 0.31 0.26 0.25 0.27 0.31 0.32 0.35 0.44 0.53 0.58 0.58 0.59 0.61 0.58 0.51"}, "peaks_in_eV_(and_Mb)": {"r²SCAN, whole hole": "533.4 (0.90), 535.7 (0.90), 545.6 (0.62)", "r²SCAN, half a hole": "533.3 (0.79), 536.4 (1.14), 546.9 (0.70)", "LAK, whole hole": "533.3 (0.86), 535.6 (0.88), 547.0 (0.61)"}, "edge_eV": {"r²SCAN, whole hole": 531.91, "r²SCAN, half a hole": 531.82, "LAK, whole hole": 531.7}, "mean_energy_eV": {"r²SCAN, whole hole": 539.04, "r²SCAN, half a hole": 539.16, "LAK, whole hole": 538.93}}, "absorption_with_the_defect": {"cross-section_in_Mb_at_every_0.5_eV_from_528_eV": {"r²SCAN, whole hole": "0.00 0.00 0.00 0.00 0.00 0.01 0.05 0.11 0.21 0.44 0.79 1.01 0.95 0.87 0.90 1.01 1.08 0.95 0.76 0.65 0.57 0.52 0.54 0.51 0.42 0.39 0.39 0.43 0.45 0.44 0.47 0.51 0.47 0.43 0.38 0.35 0.35 0.35 0.40 0.46 0.46", "r²SCAN, half a hole": "0.00 0.00 0.00 0.00 0.00 0.02 0.07 0.15 0.28 0.50 0.77 0.89 0.84 0.81 0.87 1.14 1.36 1.24 0.99 0.82 0.72 0.70 0.70 0.63 0.54 0.49 0.50 0.52 0.52 0.54 0.59 0.58 0.55 0.51 0.46 0.43 0.38 0.41 0.48 0.51 0.49", "LAK, whole hole": "0.00 0.00 0.00 0.00 0.00 0.02 0.08 0.15 0.27 0.54 0.86 0.95 0.86 0.83 0.87 1.01 1.05 0.89 0.71 0.62 0.54 0.50 0.52 0.48 0.40 0.38 0.38 0.41 0.42 0.41 0.43 0.48 0.45 0.42 0.37 0.35 0.36 0.36 0.41 0.46 0.46"}, "peaks_in_eV_(and_Mb)": {"r²SCAN, whole hole": "533.6 (1.01), 535.9 (1.09), 543.4 (0.51)", "r²SCAN, half a hole": "533.5 (0.89), 536.1 (1.37), 543.1 (0.59)", "LAK, whole hole": "533.4 (0.95), 535.8 (1.06), 543.5 (0.48)"}, "edge_eV": {"r²SCAN, whole hole": 532.12, "r²SCAN, half a hole": 531.9, "LAK, whole hole": 531.96}, "mean_energy_eV": {"r²SCAN, whole hole": 538.64, "r²SCAN, half a hole": 538.83, "LAK, whole hole": 538.57}}, "change_from_the_perfect_film_eV": {"edge": {"r²SCAN, whole hole": 0.21, "r²SCAN, half a hole": 0.08, "LAK, whole hole": 0.25}, "mean energy": {"r²SCAN, whole hole": -0.4, "r²SCAN, half a hole": -0.33, "LAK, whole hole": -0.36}}, "run_times": ["r²SCAN ground state, with core levels and field gradients, in VASP, 2 runs (161 to 162 atoms): 600 to 816 s each on 16 vCPUs (AMD EPYC).", "r²SCAN single point with a core hole, and its absorption at that density, in VASP, 2 runs (161 to 162 atoms): 2,045 to 2,659 s each on 16 vCPUs (AMD EPYC, Intel Xeon).", "r²SCAN single point with half a core hole, and its absorption at that density, in VASP, 2 runs (161 to 162 atoms): 1,663 to 1,909 s each on 16 vCPUs (AMD EPYC, Intel Xeon).", "LAK single point with a core hole, and its absorption at that density, in VASP, 2 runs (161 to 162 atoms): 2,909 to 8,215 s each on 16 vCPUs (AMD EPYC).", "LAK ground state, with core levels and field gradients, in VASP, 2 runs (161 to 162 atoms): 598 to 900 s each on 16 vCPUs (AMD EPYC, Intel Xeon)."]}